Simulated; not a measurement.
{"material": "amorphous Ta₅₉Mg₃₀Hf₁₁ oxide", "family": "amorphous high-κ oxides", "design": {"base": "Ta", "second": "Hf", "second_percent": 11, "third": "Mg", "third_percent": 30, "fourth": null, "fourth_percent": 0, "nitrogen": 0}, "nominal_atomic_percent": {"Hf": 3.67, "Mg": 10.02, "O": 66.61, "Ta": 19.7}, "method": "One cell of this glass, which learned potentials quenched from the melt and DFT then relaxed. One cell's values scatter about the glass's. Springs kept the hot anions from pairing. So fast a quench leaves more disorder than a real glass has, and the composition may really crystallise or unmix. VASP then calculated the cells in r²SCAN+rVV10 at one k-point, without spin. A cell counts as relaxed if no force is over 0.15 eV/Å. A learned potential proposes how the ions follow a strain or a field, and directions in which it slides are pinned. That can leave one cell's modulus a fifth too high. The moduli are Voigt's averages, an upper bound. Neighbours are counted within 1.32 times the cation's usual distance to its three nearest anions, and their means are over the cations. The mean bond length averages each kind of bond's median. The formation energy is from the elements' crystals and molecules, whose runs had their own cutoff and k-meshes, with no correction. The electrons' responses are plain r²SCAN's. The spectrum is of independent electrons on a finer mesh, with the empty bands raised by HSE06's shift. Tauc's line is fitted where α is 30,000 to 200,000 per cm, and no gap is given where it ends well below the cells' lowest transitions. The index is at 633 nm, from ε∞ in a finite field, with that spectrum's dispersion.", "check_against_measurements": {"summary": "Against measurements on dense films and bulk glasses of oxides and oxynitrides, this method's mean error, and its root-mean-square error in a change, were: density 1% low and 5% (45 cases); Young's modulus 18% low and 21% (29 cases); index 1% high and 3% (34 cases); dielectric constant κ 3% low and 37% (76 cases); Tauc gap 13% low and 23% (31 cases, and 1 with no value). Over amorphous materials of all sorts, they were 1% high and 2% for 50 bond lengths, and 1% high and 13% for 53 coordination numbers. No formation energy or thermal conductivity was compared.", "properties": {"density": {"bar": "met", "least_change_taken_as_resolved": "12%"}, "Young's modulus": {"bar": "missed, with an error in a change of 21% (23% among films), against a bar of 11% and 64% for predicting no change", "least_change_taken_as_resolved": "26%"}, "refractive index": {"bar": "missed, with an error in a change of 4.1% among films, against a bar of 3.5% and 19% for predicting no change", "least_change_taken_as_resolved": "7%"}, "dielectric constant κ": {"bar": "missed, with an error in a change of 37% (45% among films), against a bar of 15% and 90% for predicting no change", "least_change_taken_as_resolved": "57%"}, "Tauc gap": {"bar": "missed, with an error in a change of 23%, against a bar of 9% and 39% for predicting no change", "least_change_taken_as_resolved": "26%"}, "mean bond length": {"bar": "missed, with an error in a change of 2.7% among films, against a bar of 2% and 22% for predicting no change", "least_change_taken_as_resolved": "4%"}, "mean coordination number": {"bar": "missed, with an error in a change of 13% (15% among films), against a bar of 10% and 69% for predicting no change", "least_change_taken_as_resolved": "17%"}}}, "atoms_in_the_cell": {"Hf": 4, "Mg": 10, "O": 68, "Ta": 20}, "density_g_per_cm3": 7.221, "youngs_modulus_gpa": 111.076, "mean_coordination": 5.676, "mean_bond_length_angstrom": 2.006, "formation_energy_ev_per_atom": -3.129, "static_dielectric_constant": 15.24, "refractive_index": 2.016, "tauc_gap_ev": 4.878, "bulk_modulus_gpa": 99.229, "shear_modulus_gpa": 42.284, "electronic_dielectric_constant": 3.923, "hse06_gap_between_levels_at_gamma_ev": 4.875, "failures": [], "structure_from_the_learned_potential": {"cubic_cell_side_angstrom": 10.959, "positions_angstrom": {"Hf": [[1.529, 4.362, 10.853], [10.037, 0.043, 0.965], [2.952, 6.301, 7.592], [4.354, 2.967, 0.269]], "Mg": [[8.351, 6.061, 9.125], [7.474, 5.955, 1.393], [3.183, 3.176, 3.116], [10.62, 0.815, 4.46], [3.18, 7.137, 0.61], [10.872, 5.202, 8.118], [9.715, 2.167, 9.591], [6.247, 0.244, 0.432], [5.21, 8.617, 2.138], [5.42, 6.271, 4.726]], "O": [[3.215, 4.27, 6.974], [6.978, 5.684, 10.489], [5.04, 3.335, 2.222], [3.544, 9.543, 5.573], [2.944, 7.582, 9.167], [0.307, 3.358, 9.428], [3.76, 5.243, 0.046], [4.037, 2.11, 4.805], [3.662, 9.215, 0.651], [0.977, 1.21, 7.96], [10.888, 4.105, 1.226], [4.974, 6.051, 8.058], [6.135, 2.696, 7.28], [5.249, 4.278, 4.949], [7.873, 1.08, 8.897], [7.018, 8.045, 1.693], [5.503, 10.932, 5.047], [4.757, 8.833, 7.651], [8.086, 4.111, 2.172], [7.054, 9.859, 7.211], [5.222, 8.253, 4.189], [1.556, 0.71, 5.076], [7.731, 4.789, 4.822], [5.914, 10.611, 2.312], [8.961, 5.597, 7.297], [2.541, 3.351, 1.265], [8.349, 3.721, 9.216], [9.485, 10.252, 7.965], [10.32, 8.965, 1.397], [10.416, 9.836, 5.096], [10.622, 0.437, 10.014], [8.552, 10.346, 2.684], [1.181, 10.862, 0.997], [3.566, 6.757, 5.574], [3.387, 1.835, 7.311], [1.952, 4.351, 4.125], [2.626, 10.283, 9.28], [7.104, 2.032, 3.526], [10.43, 6.036, 5.066], [1.261, 7.976, 4.355], [4.088, 0.94, 0.375], [9.25, 6.822, 1.215], [1.025, 6.69, 6.979], [5.246, 3.803, 9.52], [6.683, 7.211, 6.007], [0.954, 9.318, 7.171], [8.67, 0.739, 5.235], [8.219, 10.363, 0.012], [5.03, 7.59, 10.522], [1.316, 6.482, 0.546], [8.07, 8.08, 9.25], [6.309, 2.112, 10.88], [1.88, 5.062, 8.836], [6.137, 5.718, 2.858], [0.559, 3.759, 6.746], [10.228, 3.205, 4.058], [10.216, 6.172, 9.717], [9.169, 1.985, 0.578], [7.425, 9.462, 4.843], [8.696, 7.357, 3.897], [3.561, 7.246, 2.551], [10.442, 1.263, 2.568], [3.151, 9.816, 3.165], [9.316, 8.05, 6.396], [2.788, 2.855, 9.786], [0.267, 8.813, 9.854], [5.864, 10.077, 9.743], [2.996, 1.188, 2.852]], "Ta": [[10.729, 7.406, 0.041], [4.149, 9.076, 9.438], [8.677, 8.372, 2.391], [5.23, 5.785, 9.86], [9.686, 3.032, 2.052], [8.811, 10.073, 6.163], [2.922, 10.848, 1.409], [3.237, 0.323, 4.611], [7.806, 9.864, 9.174], [1.916, 2.904, 8.128], [0.363, 4.385, 4.979], [4.54, 3.059, 6.377], [6.892, 2.647, 9.109], [6.461, 3.95, 3.384], [8.375, 6.304, 5.663], [7.037, 0.184, 3.739], [5.655, 9.126, 5.934], [0.776, 10.413, 8.762], [3.144, 8.024, 4.185], [0.219, 8.093, 5.947]]}}, "structure_relaxed_by_dft": {"cubic_cell_side_angstrom": 10.921, "positions_angstrom": {"Hf": [[1.524, 4.337, 10.819], [10.002, 0.056, 0.98], [2.943, 6.272, 7.555], [4.35, 2.954, 0.257]], "Mg": [[8.337, 6.019, 9.109], [7.435, 5.951, 1.392], [3.168, 3.181, 3.104], [10.574, 0.831, 4.457], [3.171, 7.099, 0.597], [10.835, 5.17, 8.099], [9.686, 2.152, 9.557], [6.219, 0.25, 0.433], [5.189, 8.565, 2.107], [5.38, 6.261, 4.696]], "O": [[3.197, 4.247, 6.948], [6.957, 5.652, 10.456], [5.017, 3.322, 2.213], [3.528, 9.506, 5.557], [2.951, 7.514, 9.169], [0.313, 3.329, 9.395], [3.753, 5.208, 0.046], [4.025, 2.134, 4.776], [3.629, 9.174, 0.648], [0.967, 1.196, 7.912], [10.845, 4.096, 1.221], [4.972, 6.026, 8.009], [6.162, 2.672, 7.232], [5.236, 4.28, 4.943], [7.865, 1.062, 8.874], [6.993, 8.018, 1.673], [5.48, 10.921, 5.045], [4.728, 8.787, 7.628], [8.043, 4.133, 2.153], [7.029, 9.821, 7.208], [5.198, 8.236, 4.164], [1.535, 0.734, 5.069], [7.708, 4.766, 4.809], [5.861, 10.566, 2.303], [8.944, 5.573, 7.279], [2.532, 3.312, 1.257], [8.351, 3.718, 9.178], [9.48, 10.208, 7.947], [10.295, 8.938, 1.393], [10.375, 9.801, 5.068], [10.571, 0.425, 9.982], [8.511, 10.322, 2.676], [1.173, 10.858, 0.998], [3.544, 6.736, 5.55], [3.399, 1.8, 7.277], [1.961, 4.371, 4.121], [2.605, 10.236, 9.242], [7.122, 2.037, 3.456], [10.38, 6.051, 5.048], [1.234, 7.944, 4.296], [4.098, 0.93, 0.362], [9.219, 6.792, 1.224], [1.021, 6.639, 6.938], [5.239, 3.789, 9.46], [6.632, 7.2, 5.991], [0.959, 9.25, 7.13], [8.634, 0.76, 5.221], [8.173, 10.325, 0.041], [5.035, 7.567, 10.515], [1.325, 6.435, 0.556], [8.078, 8.038, 9.24], [6.307, 2.115, 10.85], [1.874, 5.034, 8.801], [6.097, 5.71, 2.844], [0.552, 3.738, 6.723], [10.186, 3.225, 4.047], [10.192, 6.109, 9.706], [9.13, 1.98, 0.577], [7.394, 9.446, 4.826], [8.629, 7.328, 3.897], [3.562, 7.213, 2.523], [10.401, 1.269, 2.573], [3.123, 9.79, 3.161], [9.261, 8.034, 6.387], [2.798, 2.843, 9.743], [0.289, 8.763, 9.815], [5.842, 10.038, 9.71], [3.0, 1.195, 2.85]], "Ta": [[10.702, 7.367, 0.05], [4.122, 9.047, 9.428], [8.647, 8.348, 2.381], [5.211, 5.771, 9.819], [9.634, 3.034, 2.053], [8.772, 10.048, 6.144], [2.915, 10.825, 1.41], [3.226, 0.344, 4.616], [7.785, 9.829, 9.16], [1.911, 2.893, 8.093], [0.368, 4.397, 4.967], [4.542, 3.043, 6.366], [6.887, 2.644, 9.07], [6.434, 3.939, 3.377], [8.334, 6.289, 5.654], [6.997, 0.19, 3.719], [5.624, 9.087, 5.926], [0.741, 10.368, 8.71], [3.119, 8.003, 4.147], [0.201, 8.042, 5.897]]}}, "run_times": ["melt and quench on the learned potential PET-MAD-S 1.6 (with VASP's single points, to correct its pressure), 6 runs (99 to 102 atoms): 6,328 to 6,879 s each on 4 vCPUs (AMD EPYC).", "r²SCAN+rVV10 relaxation in VASP, 6 runs (99 to 102 atoms): 369 to 1,044 s each on 16 vCPUs (AMD EPYC, Intel Xeon).", "r²SCAN response to a field in VASP, 4 runs (99 to 102 atoms): 962 to 2,348 s each on 16 vCPUs (AMD EPYC, Intel Xeon).", "r²SCAN+rVV10 force constants in VASP, 4 runs (99 to 102 atoms): 459 to 728 s each on 16 vCPUs (AMD EPYC, Intel Xeon).", "r²SCAN+rVV10 elastic constants in VASP, 6 runs (99 to 102 atoms): 876 to 1,865 s each on 16 vCPUs (AMD EPYC, Intel Xeon).", "HSE06 levels in VASP, 4 runs (99 to 102 atoms): 132 to 321 s each on 16 vCPUs (AMD EPYC, Intel Xeon).", "r²SCAN optical spectrum in VASP, 4 runs (99 to 102 atoms): 277 to 800 s each on 16 vCPUs (AMD EPYC, Intel Xeon)."]}